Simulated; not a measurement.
{"formula": "SnI2", "space_group": "P6_3mc", "property": "relaxed structure and formation energy", "method": {"name": "r²SCAN+rVV10", "program": "our DFT code", "known_error": "On layered crystals in our tests, it missed measured formation enthalpies by 0.08 eV per atom and volumes by 1.9% on average. Its competing phases and elements may have used any of our builds. Put on one zero, their energies agreed within 0.13 meV per atom in nine of ten, but about one magnetic run in fifty ended in another state."}, "notes": ["A learned potential took the relaxation's first steps, and DFT finished it. No distortion of lower symmetry was looked for, except any that an order of spins or orbitals brings, so the crystal may be unstable against one.", "The values with spin–orbit coupling rest on a further run, with no atom moved. All the others leave it out. In our tests on six compounds, our DFT code and VASP differed by 0.01 eV per atom on average in the coupling's effect on the formation energy.", "The hull is built from a list of measured and predicted phases of these elements, in the same method. Most of those were relaxed by a learned potential and then loosely by DFT, which in a few left the potential's cell as it was.", "A label such as I1 counts that element's sites, in the structure's order.", "The gap of a halide in r²SCAN+rVV10 is typically 25 to 35% too narrow, by our tests.", "With spin–orbit coupling a gap in r²SCAN+rVV10 is usually too narrow, so it needn't be nearer the real one than the gap without."], "structure": {"cell": {"a": 4.471, "c": 14.097}, "sites": [["Sn", "2b", "1/3", "2/3", 0], ["I", "2a", 0, 0, 0.1321], ["I", "2b", "1/3", "2/3", 0.3678]], "relaxed_in": "r²SCAN+rVV10", "before_relaxation": {"source": "a calculated one from the Open Quantum Materials Database", "space_group": "P6_3mc", "cell": {"a": 4.562, "c": 15.154}, "sites": [["Sn", "2b", "1/3", "2/3", 0], ["I", "2a", 0, 0, 0.1224], ["I", "2b", "1/3", "2/3", 0.3776]]}}, "values": {"formation_energy_eV_per_atom": -0.523, "energy_above_hull_meV_per_atom": 0, "cohesive_energy_eV_per_atom": 2.65, "band_gap_eV": 1.98, "gap_is_direct": true, "least_direct_gap_eV": 1.98, "density_g_per_cm3": 5.07, "volume_Å3_per_atom": 40.68, "magnetic_order": "none", "formation_energy_with_spin_orbit_eV_per_atom": -0.503, "band_gap_with_spin_orbit_eV": 1.79, "least_direct_gap_with_spin_orbit_eV": 1.79, "dimensions_of_bonding": 2, "is_polar": true, "nearest_neighbours_Å": {"Sn–I": 3.18}, "neighbours": {"Sn": "6 I at 3.18 Å [SnI₆ octahedron]", "I1": "3 Sn at 3.18 Å", "I2": "3 Sn at 3.18 Å"}, "lowest_mixture_of_other_formulas": [{"formula": "SnI4", "space_group": "Pa-3", "share_of_atoms": 0.833, "formation_energy_eV_per_atom": -0.404, "structure_is_from": "the Materials Project"}, {"formula": "Sn", "share_of_atoms": 0.167}], "energy_above_that_mixture_meV_per_atom": -186}, "measured": ["Measured on SnI2 (C2/m): band gap 2.4 eV.", "Measured on SnI2 (layered 2H-PbI2 type (1T) monolayer, P-3m1): band gap 2.9 eV (monolayer, film, scanning tunnelling spectroscopy).", "Measured on SnI2 (layered 2H-PbI2 type (1T) monolayer, P-3m1): band gap 2.94 eV (monolayer, film, scanning tunnelling spectroscopy).", "Measured on SnI2 (C2/m): cohesive energy 2.27 eV per atom (heats of formation).", "Measured on SnI2 (C2/m): cohesive energy 168 kcal/mol (298 K).", "Measured on SnI2 (C2/m): cohesive energy 168 kcal/mol, or 2.43 eV per atom (298 K).", "Measured on SnI2 (C2/m): density 5.28 g/cm³ (298 K).", "Measured on SnI2 (monoclinic, C2/m): density 5.28 g/cm³.", "Measured on SnI2 (C2/m): density 5.3 g/cm³.", "Measured on SnI2 (C2/m): formation enthalpy -149 kJ/mol (298 K).", "Measured on SnI2 (C2/m): formation enthalpy -144 kJ/mol (298 K).", "Measured on SnI2 (monoclinic, C2/m): formation enthalpy -0.497 eV/atom."], "notes_on_the_results": {"notes": ["Through its 6 I, Sn shares edges with 6 Sn.", "The strongest bonds, judged by their lengths, form layers, and the shortest contact between those is I–I at 4.21 Å.", "The formation energy is relative to grey Sn and solid I₂.", "Another structure of this formula, one built by analogy in space group P3m1, is level with the crystal, and has nearly the same volume.", "Another structure of this formula, one from the Materials Project in space group C2/m, lies 4 meV per atom above the crystal, which counts as a tie, and its volume is about 6% smaller.", "No moments survive from a start with parallel spins.", "The band gap is direct, at Γ."]}, "run_times": {"relaxation_and_ground_state": ["The learned potential PET-MAD, first guess at the structure, which DFT may not use (6 atoms): 16 s on 4 vCPUs (Intel Xeon).", "Our DFT code, r²SCAN+rVV10 single point, 2 runs (6 atoms, 50 k-points): 9 s and 15 s (spin-polarised) on 4 vCPUs (Intel Xeon).", "Our DFT code, r²SCAN+rVV10 relaxation (6 atoms, 50 k-points, 6 steps): 16 s on 4 vCPUs (Intel Xeon).", "Our DFT code, r²SCAN+rVV10 relaxation (6 atoms, 243 k-points, 4 steps): 7 s on 16 vCPUs (Intel Xeon).", "Our DFT code, r²SCAN+rVV10 single point with band energies, 2 runs (6 atoms, 50 k-points): 15 s (bands at 44 k-points) and 15 s (bands at 3 k-points) on 4 vCPUs (Intel Xeon).", "Our DFT code, r²SCAN+rVV10+SOC single point with band energies (6 atoms, 50 k-points, bands at 8 k-points): 24 s on 4 vCPUs (Intel Xeon).", "Our DFT code, r²SCAN+rVV10+SOC single point with band energies (6 atoms, 50 k-points, with a search for the band edges over many further k-points): 9 s on 16 vCPUs (Intel Xeon).", "Together these used 12 vCPU-minutes."]}}